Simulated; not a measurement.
{"material": "amorphous Hf₉₁Zr₉ oxynitride with 46% N", "nominal_atomic_percent": {"Hf": 34.65, "N": 28.48, "O": 33.44, "Zr": 3.43}, "how_its_cells_were_made": "The learned potential PET-MAD-S 1.6 cooled 6 melts of about 98 atoms (starting temperature 4400 to 4500 K) at 96 to 300 K/ps, with its pressure corrected to DFT's, to 45% of their starting temperature, and then to 300 K in a few ps. VASP, in r²SCAN+rVV10 without spin, then relaxed each glass's atoms and volume at 0 K. Springs kept the hot anions from pairing. So fast a quench leaves more disorder than a real glass has, and the composition may really crystallise or unmix.", "cell": "Number 2 of 6. One cell's values scatter about the glass's.", "atoms_in_the_cell": {"Hf": 34, "N": 28, "O": 34, "Zr": 4}, "structure": {"method": "A learned potential's quench, last relaxed in r²SCAN+rVV10 by our DFT code.", "cubic_cell_side_angstrom": 10.924, "positions_angstrom": {"Hf": [[5.83, 3.55, 9.72], [9.71, 0.16, 7.12], [5.54, 5.75, 7.04], [1.28, 10.77, 5.27], [0.6, 3.07, 7.69], [10.29, 4.29, 4.77], [4.36, 2.86, 6.9], [4.12, 8.25, 5.88], [7.11, 8.48, 5.08], [3.0, 1.15, 9.85], [6.39, 0.41, 7.37], [5.28, 8.95, 9.17], [9.21, 6.03, 7.22], [4.55, 0.05, 4.86], [2.17, 2.84, 4.27], [0.93, 6.81, 9.57], [10.57, 1.38, 10.37], [10.51, 1.86, 2.6], [2.77, 4.25, 9.37], [10.18, 8.05, 4.65], [0.91, 9.7, 0.56], [7.7, 5.99, 9.92], [4.47, 10.05, 1.8], [7.56, 1.47, 4.31], [9.95, 4.31, 10.76], [2.06, 9.59, 8.41], [4.45, 6.53, 0.71], [2.1, 4.55, 1.61], [8.41, 9.3, 9.79], [4.41, 5.57, 4.04], [4.6, 2.4, 1.79], [7.64, 1.6, 0.88], [1.56, 5.99, 6.41], [8.14, 3.04, 7.8]], "N": [[1.23, 0.09, 9.69], [3.4, 3.4, 0.28], [9.69, 3.97, 6.8], [1.36, 3.93, 5.77], [3.87, 10.47, 8.9], [6.84, 10.31, 9.02], [0.57, 3.16, 9.9], [4.07, 9.18, 3.77], [8.07, 1.15, 6.48], [4.82, 4.39, 5.65], [9.52, 2.61, 0.91], [8.57, 5.59, 0.96], [2.72, 2.46, 8.22], [5.64, 9.73, 6.24], [5.71, 7.0, 5.23], [7.91, 3.63, 9.86], [7.36, 5.22, 7.76], [2.93, 6.75, 5.02], [6.03, 2.34, 8.05], [8.46, 8.07, 3.48], [4.48, 4.53, 8.34], [3.1, 6.23, 2.24], [0.66, 3.65, 2.97], [1.29, 5.14, 8.26], [10.65, 6.27, 5.62], [6.74, 2.73, 2.54], [9.68, 6.14, 9.22], [3.53, 3.69, 3.06]], "O": [[9.73, 1.79, 8.47], [5.73, 1.59, 5.45], [4.63, 0.81, 3.03], [8.68, 0.78, 2.6], [4.51, 7.55, 7.81], [1.17, 1.07, 3.74], [7.08, 10.41, 4.09], [8.58, 7.86, 6.25], [3.63, 0.68, 0.83], [5.8, 2.05, 0.09], [5.72, 5.86, 2.42], [6.47, 10.58, 1.38], [2.05, 8.5, 10.04], [5.83, 5.44, 10.66], [2.47, 9.21, 1.66], [3.1, 1.37, 5.47], [7.03, 7.74, 9.23], [0.59, 1.03, 6.77], [9.81, 9.64, 8.44], [10.65, 8.16, 10.74], [4.86, 8.45, 0.27], [8.16, 8.33, 0.67], [10.3, 9.38, 1.97], [9.42, 2.42, 4.33], [0.26, 7.06, 3.02], [0.53, 0.72, 1.18], [1.11, 8.96, 4.46], [0.43, 5.65, 0.59], [2.85, 6.06, 10.46], [8.57, 5.04, 4.0], [10.19, 10.1, 5.45], [2.75, 9.81, 6.36], [1.29, 7.73, 7.7], [8.86, 0.12, 10.84]], "Zr": [[9.87, 7.21, 1.49], [8.21, 9.7, 2.22], [2.3, 7.88, 3.25], [7.44, 4.78, 2.46]]}}, "density": {"method": "The volume that VASP's r²SCAN+rVV10 gave after the learned potential's quench.", "known_error": "It was 4% from the measured density (root mean square) in 45 oxide glasses and dense films.", "g_per_cm3": 9.39}, "thermal_conductivity": {"method": "Calculated by the harmonic theory of Allen and Feldman, in r²SCAN+rVV10 without spin, by our plane-wave PAW DFT code. That relaxed the cell's atoms again at its volume, to 0.003 eV/Å, and found its force constants by perturbation theory, at 500 eV and Γ. They were interpolated to 4×4×4 wavevectors, with the long-ranged forces of the Born charges. A mode's diffusivity sums its couplings to the others by the heat flux, and we gave that sum's delta function a Gaussian's standard deviation of 1.1 meV, which is four spacings of the lower half of the modes. The modes have Bose–Einstein statistics, and the structure is frozen at every temperature. Anharmonicity, the long free paths of sound waves, any electrons' heat and a film's interfaces are left out.", "known_error": "It usually reads low, and it failed its check on films. For about 55 bulk oxide glasses at room temperature, it gave a median 0.8 of the measured value, and 0.65 to 1.1 for eight in ten. About a quarter of those were measured as diffusivities, which we multiplied by our own heat capacities. For 19 oxide and nitride films the median was 0.8 too, but that range was 0.5 to 1.6, and it predicted the changes between one laboratory's films no better than assuming none. In–Zn and In–Ga–Zn oxides read 0.45 to 0.75, and no oxide of Hf or Zr could be checked. Other temperatures are nearly unchecked, and the cold values can be much lower still, as Si₃N₄'s was at 100 K.", "at_300_k_w_per_m_k": 0.805, "along_x_y_and_z_at_300_k_w_per_m_k": [0.767, 0.844, 0.804], "by_temperature_w_per_m_k": {"100 K": 0.405, "150 K": 0.546, "200 K": 0.659, "250 K": 0.743, "300 K": 0.805, "400 K": 0.884, "500 K": 0.929, "600 K": 0.956}}, "dielectric_response": {"method": "Perturbation theory in r²SCAN+rVV10 by our DFT code, on a shifted 2×2×2 mesh, with the ions' part from the harmonic modes at Γ. One soft mode can dominate that part in a cell.", "known_error": "These weren't themselves checked against measurements. In 356 oxide cells both constants were a median 2% above those of a method in VASP, whose static constant erred by about 25% against measured oxides. That one was 1.6 to 1.8 times too high for five of nine films with much La or Zr, and only 0.4 to 0.6 of the four highest measured constants, those of Nb₂O₅, SrTa₂O₆, LaLuO₃ and a bismuth borate.", "electronic_dielectric_constant": 5.85, "static_dielectric_constant": 23.2, "mean_born_charges_e": {"Hf": 4.85, "N": -3.35, "O": -2.69, "Zr": 5.07}}, "notes_on_the_results": {"remarks": ["3 of the 6 melts showed Bragg peaks at first, and ended amorphous only when cooled again, faster."]}, "run_times": ["r²SCAN+rVV10 relaxation, perturbation theory with a field and Allen–Feldman sums in our DFT code (100 atoms): 887 s on 16 vCPUs (AMD EPYC)."]}